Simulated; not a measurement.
{"formula": "HgBeTe2", "space_group": "Pna2_1", "property": "piezoelectric response", "method": {"name": "r²SCAN+rVV10, from the Berry phases and stresses of strained cells, the Born charges and the vibrations at Γ, at 0 K, with the response to a field in r²SCAN", "program": "dft", "known_error": "In our tests of r²SCAN on three crystals like wurtzite, d₃₃ was 2 to 20% from the measured one, and a soft crystal's coefficients, or those whose electrons' and atoms' parts largely cancel, can be much further off."}, "notes": ["The coefficients are the independent ones of one domain, in Voigt's notation, with x along a and y in the plane of a and b. e is for a held strain, and d for a free crystal. Both change sign in the inverted crystal.", "The values leave out spin–orbit coupling.", "The remaining notes are on the crystal's structure and ground state.", "The gap in r²SCAN+rVV10 is typically 20 to 30% too narrow, by our tests.", "With spin–orbit coupling a gap in r²SCAN+rVV10 is usually too narrow, so it needn't be nearer the real one than the gap without."], "caution": "Some of these results are doubtful; see the notes after them.", "values": {"largest_longitudinal_e_C_per_m2": 0.09, "largest_longitudinal_d_pC_per_N": 1.8, "largest_shear_d_pC_per_N": 4.4, "size_of_hydrostatic_d_pC_per_N": 0.8, "largest_longitudinal_g_mV_m_per_N": 14.7, "largest_thickness_coupling_k2_percent": 0.1, "largest_shear_thickness_coupling_k2_percent": 0.3, "largest_clamped_film_e31f_C_per_m2": 0.11, "largest_harvesting_figure_GPa": 0.1, "e_C_per_m2": {"e15": 0.07, "e24": 0.09, "e31": 0.06, "e32": 0.05, "e33": 0.01}, "d_pC_per_N": {"d15": 3.5, "d24": 4.4, "d31": 0.7, "d32": 0.4, "d33": -0.2}, "elastic_constants_GPa": {"C11": 83.1, "C12": 37.9, "C13": 27.0, "C22": 87.5, "C23": 28.9, "C33": 106, "C44": 20.5, "C55": 19.8, "C66": 24.0}}, "structure": {"cell": {"a": 7.326, "b": 8.576, "c": 7.052}, "sites": [["Hg", "4a", 0.0863, 0.1244, 0], ["Be", "4a", 0.0735, 0.6259, 0.0058], ["Te", "4a", 0.0599, 0.6013, 0.6588], ["Te", "4a", 0.1067, 0.1481, 0.6034]], "relaxed_in": "r²SCAN+rVV10", "starting_structure": "a calculated one from the Alexandria database"}, "ground_state": {"method": "r²SCAN+rVV10", "program": "dft", "energy_above_hull_meV_per_atom": 14, "magnetic_order": "none"}, "notes_on_the_results": {"notes": ["The longitudinal e is largest in size along (x, y, z) = (0.00, 0.81, 0.59), at +0.09 C/m². Of that, −0.30 comes from the electrons with the atoms held, and +0.39 from the atoms' shifts.", "A plate's most nearly longitudinal thickness vibration has a coupling k² of up to 0.1%, with the plate's normal along (x, y, z) = (0.00, 0.81, 0.59). Along it, the static permittivity with the cell held is 13.9, and the stiffness against stretching is 82 GPa. A shear thickness vibration's k² is up to 0.3%, with the normal along b. Its motion is along (x, y, z) = (0.00, 0.00, 1.00), with an e of 0.09 C/m² in size and a stiffness at zero field of 20.5 GPa. The static permittivity along that normal is 13.7.", "In a film that its substrate holds in the plane, the transverse coefficient e₃₁,f, which is the charge on its faces for a stretch in the plane, is up to 0.11 C/m² in size, with the film's normal along (x, y, z) = (0.00, 0.89, 0.45). With that normal, e₃₁,f is −0.11 C/m² for a stretch along (x, y, z) = (0.00, −0.45, 0.89), against 0.00 for one across that. Of the −0.11, +0.70 comes from the electrons with the atoms held, and −0.81 from the atoms' shifts. The harvesting figure e₃₁,f²/ε is up to 0.10 GPa, with the normal along (x, y, z) = (0.00, 0.89, 0.45), where the film's relative permittivity is 13.8.", "In size, the largest longitudinal d is 1.8 pC/N, along (x, y, z) = (0.00, 0.82, 0.57). The largest voltage coefficient g of a plate with electrodes on its faces, which is d over the free crystal's permittivity, both along its normal, is 14.7 mV m/N, along (x, y, z) = (0.00, 0.83, 0.56). The largest shear coefficient of any cut is 4.4 pC/N in size, with the field along b, and the shear in a plane that contains the field. The hydrostatic coefficient, which is the polarisation that an equal pressure on all sides gives, is 0.8 pC/N in size. For a field along the polar axis, in whichever sense gives the larger result, the least of the three principal strain coefficients is −0.2 pC/N. That is no further from zero than its error of 0.8 pC/N, so its sign isn't settled.", "No total e here reaches 0.1 C/m², and two programs' values can differ by 0.02 C/m², so e and the figures that follow from it are rough."]}, "run_times": {"this_property": ["r²SCAN+rVV10 finite-difference Γ-point phonons with their ground state (16 atoms, 54 k-points): 3.9 min on 16 vCPUs (AMD EPYC).", "r²SCAN DFPT permittivity and Born charges with their ground state (16 atoms, 54 k-points, further k-points of its own for the field's response): 2.5 min on 16 vCPUs (AMD EPYC).", "r²SCAN+rVV10 single point with Berry-phase polarisation, 7 runs (16 atoms, 100 k-points): 66 s to 1.8 min each on 16 vCPUs (AMD EPYC), summing to 10 min.", "Together these used 4.4 vCPU-hours."]}}